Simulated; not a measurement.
{"formula": "LiTl2Cr3F12", "space_group": "C2", "property": "relaxed structure and formation energy", "method": {"name": "r²SCAN+U (U = 1 eV on Cr)", "program": "our DFT code", "known_error": "On oxides and halides with a U in our tests, it missed measured formation enthalpies by 0.03 eV per atom and volumes by 1% on average. Its competing phases and elements may have used any of our builds. Put on one zero, their energies agreed within 0.13 meV per atom in nine of ten, but about one magnetic run in fifty ended in another state."}, "notes": ["A learned potential took the relaxation's first steps, and DFT finished it. No distortion of lower symmetry was looked for, except any that an order of spins or orbitals brings, so the crystal may be unstable against one.", "The values with spin–orbit coupling rest on a further run, with no atom moved and the spins started along c. All the others leave it out. In our tests on six compounds, our DFT code and VASP differed by 0.01 eV per atom on average in the coupling's effect on the formation energy.", "The hull is built from a list of measured and predicted phases of these elements, in the same method. Most of those were relaxed by a learned potential and then loosely by DFT, which in a few left the potential's cell as it was.", "The energies of the metals with a U, and of O₂, F₂ and Cl₂, each have a shift that is fitted to measured formation enthalpies.", "In our tests on fluorides of Cr and Co, the method favoured the metal's higher valence by about 0.2 eV per metal atom, which bears on the energy above the hull.", "A label such as Cr1 counts that element's sites, in the structure's order.", "The formation energy is relative to bcc Li, hcp Tl, Cr's fitted energy and F₂'s fitted energy.", "Our list of phases has no other structure of this formula, so none was compared.", "Its gap is called direct or indirect in the zone of the magnetic cell, which is twice as large as the crystal's primitive cell and folds its bands.", "In our tests on five chlorides and bromides, the gap in r²SCAN with a U was up to 1.5 eV too narrow. We have tested no fluoride, whose gap may be several eV too narrow.", "r²SCAN+U can choose the wrong magnetic order, or give one to a crystal that really has none."], "structure": {"cell": {"a": 12.424, "b": 7.226, "c": 7.331, "beta": 125.69}, "sites": [["Li", "2a", 0, 0, 0], ["Tl", "4c", 0.1407, 0.4165, 0.3634], ["Cr", "2b", 0, 0.0141, 0.5], ["Cr", "4c", 0.2488, 0.7643, 0.0016], ["F", "4c", 0.0799, 0.0244, 0.3473], ["F", "4c", 0.119, 0.2109, 0.6855], ["F", "4c", 0.1232, 0.8243, 0.6892], ["F", "4c", 0.1268, 0.2121, 0.0614], ["F", "4c", 0.1328, 0.8161, 0.0761], ["F", "4c", 0.184, 0.514, 0.9359]], "relaxed_in": "r²SCAN+U (U = 1 eV on Cr)", "before_relaxation": {"source": "a calculated one from the Alexandria database", "space_group": "R-3m", "cell": {"a": 7.363, "c": 17.956}, "sites": [["Li", "3a", 0, 0, 0], ["Tl", "6c", 0, 0, 0.351], ["Cr", "9d", 0.5, 0, 0.5], ["F", "18h", 0.1285, 0.8715, 0.1857], ["F", "18h", 0.1395, 0.8605, 0.938]]}}, "values": {"formation_energy_eV_per_atom": -2.84, "energy_above_hull_meV_per_atom": 13, "band_gap_eV": 3.27, "gap_is_direct": true, "least_direct_gap_eV": 3.27, "density_g_per_cm3": 4.97, "volume_Å3_per_atom": 14.85, "magnetic_order": "antiferromagnetic", "kind_of_order_is_decided_in_this_method": true, "net_moment_μB_per_formula_unit": 0.0, "formation_energy_with_spin_orbit_eV_per_atom": -2.817, "band_gap_with_spin_orbit_eV": 3.27, "dimensions_of_bonding": 3, "is_polar": true, "nearest_neighbours_Å": {"Cr–F": 1.85, "Li–F": 1.93, "Tl–F": 2.58}, "neighbours": {"Li": "6 F (2 at 1.93, 2 at 2.05 and 2 at 2.13 Å) [LiF₆ octahedron, uneven bonds, angles 83 to 97°]", "Tl": "4 F (1 at 2.58, 1 at 2.92 and 2 at 2.93 Å) [TlF₄, all to one side, with angles of 53 to 117°; 2 more F at 3.24 to 3.29 Å]", "Cr1 and Cr2": "6 F at 1.85 to 1.93 Å [CrF₆ octahedron, angles 85 to 94°]", "F1": "1 Cr at 1.88 Å, 1 Li at 2.13 Å and 2 Tl at 2.92 and 2.93 Å", "F2": "2 Cr at 1.93 Å (139° apart) and 1 Tl at 2.93 Å", "F3 and F6": "2 Cr at 1.92 to 1.93 Å (140 to 141° apart)", "F4": "1 Cr at 1.89 Å, 1 Li at 2.05 Å and 1 Tl at 2.58 Å", "F5": "1 Cr at 1.85 Å and 1 Li at 1.93 Å"}, "shortest_distances_of_other_pairs_Å": {"Li–Cr": 3.52, "Cr–Cr": 3.61, "Li–Tl": 3.71, "Tl–Cr": 3.81}, "lowest_mixture_of_other_formulas": [{"formula": "TlCrF4", "space_group": "C2/c", "share_of_atoms": 0.667, "formation_energy_eV_per_atom": -2.726, "structure_is_by_analogy": true}, {"formula": "LiCrF4", "space_group": "P2_1/c", "share_of_atoms": 0.333, "formation_energy_eV_per_atom": -3.106, "structure_is_by_analogy": true}], "energy_above_that_mixture_meV_per_atom": 13}, "notes_on_the_results": {"notes": ["The lowest orders that were compared lie within 1 meV per magnetic atom of each other, so in this method the crystal would order only below about 10 K, if at all, unless other pairs of spins couple more strongly.", "The crystal's relaxation began in space group R-3m with 18 atoms in the primitive cell, and didn't keep that symmetry.", "Through its 6 F, Li shares edges with 2 Tl, and corners with 2 Tl and 6 Cr. Through its 4 F, Tl shares edges with 1 Li and 1 Cr, and corners with 1 Li, 2 Tl (Tl–F–Tl 93°) and 3 Cr. Through its 6 F, Cr1 shares edges with 2 Tl, and corners with 2 Li, 2 Tl and 4 Cr (Cr–F–Cr 139 to 141°). Through its 6 F, Cr2 shares corners with 2 Li, 2 Tl and 4 Cr (Cr–F–Cr 139 to 141°).", "Occupations of the d shells' natural orbitals, out of 1 for each spin, with U = 1 eV on Cr: Cr2, majority 0.98, 0.97 × 2, 0.26, 0.21 and minority 0.21, 0.18, 0.10, 0.09, 0.07; Cr1, majority 0.98, 0.97 × 2, 0.26, 0.22 and minority 0.21, 0.18, 0.09 × 2, 0.07."]}, "run_times": {"relaxation_and_ground_state": ["The learned potential PET-OMat, first guess at the structure, which DFT may not use (18 atoms): 6 s on 4 vCPUs (AMD EPYC).", "Our DFT code, r²SCAN+U single point, 7 runs: from 7 s (18 atoms, 3×3×3 k-mesh, light settings) to 19 s (36 atoms, 16 k-points, spin-polarised, light settings) on 4 vCPUs (Intel Xeon), summing to 86 s.", "Our DFT code, r²SCAN+U single point, 13 runs (spin-polarised, light settings): from 7 s (36 atoms, 16 k-points) to 17 s (36 atoms, 32 k-points) on 16 vCPUs (Intel Xeon), summing to 2.5 min.", "Our DFT code, r²SCAN+U relaxation, 11 runs (spin-polarised): from 14 s (18 atoms, 175 k-points, 2 steps) to 2.7 min (36 atoms, 108 k-points, 11 steps) on 16 vCPUs (Intel Xeon), summing to 10 min.", "Our DFT code, r²SCAN+U single point with band energies, 3 runs (36 atoms, spin-polarised): from 29 s (12 k-points, bands at 12 k-points) to 1.9 min (108 k-points, bands at 54 k-points) on 16 vCPUs (Intel Xeon), summing to 3.6 min.", "Our DFT code, r²SCAN+U+SOC single point with band energies (36 atoms, 12 k-points, bands at 12 k-points): 45 s on 16 vCPUs (Intel Xeon).", "Together these used 4.7 vCPU-hours."]}}